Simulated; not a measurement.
{"formula": "C17H17NO4Zn", "space_group": "C2", "property": "one free layer's structure and bands, and the energy to peel it off the crystal", "method": {"name": "r²SCAN+rVV10, with HSE06 for the gap that is marked so", "program": "dft", "known_error": "In our tests its exfoliation energies lay within the wide scatter of measurements for three crystals and 35% under the one measurement for a fourth, the gaps of 11 monolayers were on average a fifth narrower than tunnelling spectra give on a substrate (which itself narrows them), and the ionisation energies of three dichalcogenides were within 0.15 eV of the usual values on a substrate, so that with the narrow gaps their affinities came out 0.4 to 0.6 eV too large, while wide-gap BN's ionisation energy was 1.5 eV too small. Those tests were all without HSE06."}, "notes": ["The layer's values leave out spin–orbit coupling.", "The shortest contact between the crystal's layers is H–H.", "The layer was relaxed with about 14 Å of vacuum between its images, keeping its symmetry, and wasn't tested for distortions or unstable vibrations. Its cell is converged to about 0.3% by its stress, with any steps made between relaxations in fixed cells.", "The space group and the ground state are the bulk crystal's, as are the sizes of the errors in the later notes, though their warnings about the method hold for the layer too.", "The remaining notes are on the crystal's structure and ground state.", "The gap in r²SCAN+rVV10 is typically 20 to 30% too narrow, by our tests."], "caution": "Some of these results are doubtful; see the notes after them.", "values": {"exfoliation_energy_meV_per_Å2": 10.0, "exfoliation_energy_meV_per_atom": 6, "layer_band_gap_eV": 4.07, "layer_gap_is_direct": true, "layer_valence_top_at": "Γ", "layer_conduction_bottom_at": "Γ", "layer_band_gap_hse06_eV": 5.27, "layer_ionisation_energy_eV": 5.18, "layer_electron_affinity_eV": 1.11, "layer_magnetic_order": "none", "layer_thickness_between_outermost_nuclei_Å": 16.77, "layer_strain_when_freed_percent": {"least": -0.3, "greatest": 0.5}, "layer_spacing_in_the_crystal_Å": 16.38, "shortest_contact_between_layers_Å": 2.25}, "structure": {"free_layer": {"layer_group_in_its_standard_setting": "p2_111", "cell": {"a": 6.387, "b": 7.349, "gamma": 90.0}, "columns": ["element", "x", "y", "height_Å"], "atoms": [["N", 0.0296, 0.6507, -2.592], ["N", 0.5296, 0.3493, 2.592], ["H", 0.6864, 0.7466, -8.383], ["H", 0.0313, 0.6316, -7.605], ["H", 0.4471, 0.2748, -7.492], ["H", 0.097, 0.1401, -7.028], ["H", 0.4358, 0.8753, -6.734], ["H", 0.644, 0.425, -5.67], ["H", 0.1256, 0.646, -5.236], ["H", 0.9457, 0.1592, -4.771], ["H", 0.5295, 0.8888, -4.346], ["H", 0.8366, 0.4441, -3.419], ["H", 0.4922, 0.4384, -3.383], ["H", 0.1701, 0.6521, -3.068], ["H", 0.9616, 0.9213, -2.989], ["H", 0.7446, 0.787, -2.565], ["H", 0.0385, 0.1934, -2.25], ["H", 0.2294, 0.3556, -1.812], ["H", 0.5836, 0.0205, -1.554], ["H", 0.0836, 0.9795, 1.554], ["H", 0.7294, 0.6444, 1.812], ["H", 0.5385, 0.8066, 2.25], ["H", 0.2446, 0.213, 2.565], ["H", 0.4616, 0.0787, 2.989], ["H", 0.6702, 0.3479, 3.068], ["H", 0.9922, 0.5616, 3.383], ["H", 0.3366, 0.5559, 3.419], ["H", 0.0295, 0.1112, 4.346], ["H", 0.4457, 0.8407, 4.771], ["H", 0.6256, 0.354, 5.236], ["H", 0.144, 0.575, 5.67], ["H", 0.9357, 0.1247, 6.734], ["H", 0.597, 0.8599, 7.028], ["H", 0.9471, 0.7252, 7.492], ["H", 0.5313, 0.3684, 7.605], ["H", 0.1864, 0.2534, 8.383], ["Zn", 0.0861, 0.7359, -0.58], ["Zn", 0.5861, 0.264, 0.58], ["C", 0.7278, 0.7537, -7.333], ["C", 0.9211, 0.6895, -6.899], ["C", 0.3804, 0.2822, -6.497], ["C", 0.5873, 0.8258, -6.412], ["C", 0.1844, 0.2069, -6.238], ["C", 0.9742, 0.6977, -5.551], ["C", 0.4915, 0.3659, -5.473], ["C", 0.64, 0.833, -5.065], ["C", 0.0997, 0.2166, -4.961], ["C", 0.8338, 0.7693, -4.621], ["C", 0.4061, 0.3749, -4.194], ["C", 0.2094, 0.3012, -3.924], ["C", 0.8883, 0.7886, -3.159], ["C", 0.112, 0.3206, -2.566], ["C", 0.94, 0.4676, -2.562], ["C", 0.8123, 0.4447, -1.288], ["C", 0.4564, 0.9653, -0.937], ["C", 0.9564, 0.0347, 0.937], ["C", 0.3123, 0.5553, 1.288], ["C", 0.44, 0.5324, 2.562], ["C", 0.612, 0.6794, 2.566], ["C", 0.3883, 0.2114, 3.159], ["C", 0.7094, 0.6988, 3.924], ["C", 0.9061, 0.6251, 4.194], ["C", 0.3338, 0.2307, 4.621], ["C", 0.5997, 0.7834, 4.961], ["C", 0.14, 0.167, 5.065], ["C", 0.9915, 0.6341, 5.473], ["C", 0.4742, 0.3023, 5.551], ["C", 0.6844, 0.7931, 6.238], ["C", 0.0873, 0.1742, 6.412], ["C", 0.8804, 0.7177, 6.497], ["C", 0.4211, 0.3105, 6.899], ["C", 0.2278, 0.2463, 7.333], ["O", 0.3561, 0.8329, -1.408], ["O", 0.686, 0.3133, -1.279], ["O", 0.8445, 0.5484, -0.313], ["O", 0.9212, 0.9604, -0.177], ["O", 0.4212, 0.0396, 0.177], ["O", 0.3445, 0.4516, 0.313], ["O", 0.186, 0.6867, 1.279], ["O", 0.8561, 0.1671, 1.408]], "relaxed_in": "r²SCAN+rVV10"}, "bulk_crystal": {"cell": {"a": 32.761, "b": 6.404, "c": 7.316, "beta": 90.54}, "sites": [["N", "4c", 0.1713, -0.0063, 0.1531], ["H", "4c", -0.0089, 0.7253, 0.2815], ["H", "4c", 0.0201, 0.0431, 0.1388], ["H", "4c", 0.0181, 0.3895, 0.7997], ["H", "4c", 0.0361, 0.064, 0.634], ["H", "4c", 0.038, 0.46, 0.4181], ["H", "4c", 0.072, 0.5922, 0.9595], ["H", "4c", 0.0937, 0.0997, 0.1354], ["H", "4c", 0.1065, 0.9314, 0.6452], ["H", "4c", 0.1123, 0.515, 0.4131], ["H", "4c", 0.1435, 0.4611, 0.9633], ["H", "4c", 0.1456, 0.813, 0.9369], ["H", "4c", 0.1568, 0.1338, 0.1605], ["H", "4c", 0.1623, 0.9002, 0.422], ["H", "4c", 0.17, 0.6964, 0.2669], ["H", "4c", 0.1818, 0.0299, 0.695], ["H", "4c", 0.1941, 0.2114, 0.8677], ["H", "4c", 0.2026, 0.5557, 0.514], ["Zn", "4c", 0.2328, 0.0557, 0.2352], ["C", "4c", 0.0239, 0.7485, 0.279], ["C", "4c", 0.0401, 0.927, 0.1997], ["C", "4c", 0.0494, 0.3346, 0.7994], ["C", "4c", 0.0501, 0.6005, 0.3557], ["C", "4c", 0.0593, 0.1509, 0.7083], ["C", "4c", 0.0821, 0.9585, 0.198], ["C", "4c", 0.0796, 0.4479, 0.8897], ["C", "4c", 0.0921, 0.6313, 0.3529], ["C", "4c", 0.0992, 0.0775, 0.7128], ["C", "4c", 0.1085, 0.8112, 0.2742], ["C", "4c", 0.1196, 0.3744, 0.8926], ["C", "4c", 0.1297, 0.187, 0.8067], ["C", "4c", 0.1541, 0.8453, 0.2847], ["C", "4c", 0.1716, 0.0945, 0.8252], ["C", "4c", 0.1718, 0.9145, 0.9654], ["C", "4c", 0.2106, 0.7873, 0.9394], ["C", "4c", 0.2212, 0.4267, 0.4618], ["O", "4c", 0.207, 0.3258, 0.3283], ["O", "4c", 0.2103, 0.6599, 0.8086], ["O", "4c", 0.2409, 0.8207, 0.0415], ["O", "4c", 0.2451, 0.8898, 0.4597]], "relaxed_in": "r²SCAN+rVV10", "starting_structure": "a measured one from the Crystallography Open Database"}}, "ground_state": {"method": "r²SCAN+rVV10", "program": "dft", "energy_above_hull_meV_per_atom": 150, "magnetic_order": "none"}, "notes_on_the_results": {"notes": ["The layer changes its shape when it's freed, with atoms moving by up to 0.5 Å.", "Where the edges lie is less sure than the gap, since other valleys may come close.", "In HSE06, by the DFT code, at the same positions and without spin–orbit coupling, the layer's gap is 5.27 eV, direct or nearly so. The crystal's gap in HSE06 is 5.15 eV.", "The lowest empty level lies so near the vacuum's that it may be a diffuse state, which spreads out from the layer's faces. Its depth, and so the gap and the affinity, can depend much on the functional."]}, "run_times": {"this_property": ["r²SCAN+rVV10 single point, 8 runs (80 atoms): from 18 s (32 k-points) to 25 s (16 k-points, cell with vacuum) on 16 vCPUs (AMD EPYC), summing to 2.8 min.", "r²SCAN+rVV10 relaxation in a fixed cell, 5 runs (80 atoms): from 51 s (32 k-points, 11 steps) to 1.9 min (16 k-points, cell with vacuum, 22 steps) on 16 vCPUs (AMD EPYC), summing to 6.2 min.", "r²SCAN+rVV10 single point with band energies, 2 runs (80 atoms, 12 k-points, cell with vacuum): 23 s (bands at 12 k-points) and 53 s (bands at 36 k-points) on 16 vCPUs (AMD EPYC).", "HSE06 single point with band energies (80 atoms, 9 k-points, bands at 5 k-points, cell with vacuum): 68 s on 32 vCPUs (AMD EPYC).", "HSE06 single point with band energies (80 atoms, 9 k-points, bands at 2 k-points): 52 s on 16 vCPUs (AMD EPYC).", "Together these used 3.6 vCPU-hours."]}}